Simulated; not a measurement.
{"formula": "Hf3Co2Zn", "space_group": "P4/mmm", "property": "orbital make-up of the electronic states", "method": {"name": "r²SCAN, with Löwdin's projections of the states", "program": "our DFT code", "known_error": "In our tests on 61 crystals, our DFT code and VASP agreed within 0.05 eV on a centre and 1 point on a share nine times in ten, but another choice of orbitals often changes a share by 10 to 60% of itself, and typically moves a centre by 0.1 eV, or by 0.3 for an early metal's d and 0.7 for a metal's p."}, "notes": ["Our DFT code projects the states on free atoms' orbitals, made orthogonal by Löwdin's method, and our own script averages over energy, so counts and shares are approximate.", "A shell's centre is the mean energy of the middle 80% of its filled states, over all its element's atoms, and its marks are the means around their 10% and 90% points. Its count includes its share of the bonds, so a formally empty shell has one too.", "In our tests against measurement (in arXiv:1505.05245 and arXiv:2007.11150), r²SCAN put the d states of Zn and Cd 1.6 to 3.2 eV too high.", "Energies are from the Fermi level, and states are counted down to −12 eV, or −17 for Hf 5d and Zn 3d. A shell may have gaps between its marks, so its centre is a mean and needn't be a level. Weight in a distant band can pull a mark far out, and the centre too.", "Densities of states are of both spins, and are converged to about 5%, except beside narrow peaks and in dips. Those at the Fermi level are averaged over about 0.1 eV, so beside a steep edge they take in its tail.", "The rest of the states lies in shells that aren't named, such as most elements' outer s, or in no orbital, as between the atoms. Most metals' empty p shells aren't projected on, so their neighbours' counts and shares take in part of that weight.", "These states are calculated without spin–orbit coupling, which would split Hf 5d.", "The remaining notes are on the crystal's structure and ground state.", "r²SCAN puts the magnetic metals Cr, Fe and Co too low in energy beside many of their compounds, so one that has been made can seem unstable, most of all where that element is among its competing phases.", "r²SCAN can give a metal moments that are too large, or that the real one lacks, and can choose the wrong order."], "structure": {"cell": {"a": 3.183, "c": 9.786}, "sites": [["Hf", "1a", 0, 0, 0], ["Hf", "2g", 0, 0, 0.3233], ["Co", "2h", 0.5, 0.5, 0.1644], ["Zn", "1d", 0.5, 0.5, 0.5]], "relaxed_in": "r²SCAN", "starting_structure": "a calculated one from the Alexandria database"}, "values": {"filled_shells": {"Hf 5d": {"electrons_per_atom": 3.3, "centre_eV": -2.31, "lower_mark_eV": -4.7, "upper_mark_eV": -0.4}, "Co 3d": {"electrons_per_atom": 7.7, "centre_eV": -2.5, "lower_mark_eV": -3.9, "upper_mark_eV": -1.4}, "Zn 3d": {"electrons_per_atom": 9.9, "centre_eV": -7.31, "lower_mark_eV": -7.5, "upper_mark_eV": -7.1}}, "states_at_the_fermi_level_per_eV_per_atom": 0.35, "mean_states_per_eV_per_atom_in_ranges_from_the_fermi_level": {"−1.5 to 0 eV": 0.71, "−0.3 to 0 eV": 0.72, "0 to 0.3 eV": 0.32, "0 to 1.5 eV": 0.71}, "shares_at_the_fermi_level_percent": {"Hf 5d": 71, "Co 3d": 13, "the rest": 15}, "states_at_the_fermi_level_per_eV_per_atom_of_its_element": {"Hf 5d": 0.5, "Co 3d": 0.14, "Zn 3d": 0.01}}, "ground_state": {"method": "r²SCAN", "program": "our DFT code", "energy_above_hull_meV_per_atom": 15, "magnetic_order": "antiferromagnetic"}, "notes_on_the_results": {"notes": ["Within 1.5 eV of the Fermi level the density of states, per eV and atom and averaged over about 0.1 eV, is highest (1.51) at +1.35 eV. Within 1.5 eV of the Fermi level it is lowest (0.31) at +0.05 eV."]}, "run_times": {"this_property": ["Our DFT code, r²SCAN single point with density of states (12 atoms, 363 k-points, 1,764-point k-mesh for the density of states, spin-polarised): 50 s on 16 vCPUs (AMD EPYC)."]}}